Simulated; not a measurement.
{"material": "SrHgPb", "space_group": "P6_3mc (186)", "method": "Plane-wave PAW DFT in our DFT code, on a perfect, fully ordered crystal, which may really be disordered, or stable only at another pressure or temperature. The main method, r²SCAN, relaxed it at 0 K within its space group, and searched its primitive cell for a lower electronic or magnetic state. Its Fermi surface is in r²SCAN, PBEsol, LAK (the meta-GGA of Lebeda, Aschebrock and Kümmel), HSE06 and r²SCAN with spin–orbit coupling, all from that structure and any moments, with no further search. Spin–orbit coupling is left out unless it's named. The interpolated bands were cut into sheets at a row of energies, for a thermal mean at 295 K, and Chambers's formula was summed over the electrons' semiclassical orbits on them, without magnetic breakdown. Except in any section on phonons, the scattering isn't calculated. Every state is assumed to have either the same mean free path λ or the same relaxation time, whose size then cancels from the weak-field Hall coefficient.", "definitions": "The Hall tensor R is that of E = (R B) × J, and is negative for electrons. Its mean is a third of its trace. The Hall density is 1/|eR|, from that mean, and counts the carriers only for a single round pocket. ρλ is the resistivity times an equal path, and its mean is that of the mean conductivity. The Hall mobility is the size of the mean R over the mean resistivity, so in an anisotropic metal it mixes directions. It's left out where the anisotropy is extreme, or puts it above the mobility for every choice of axes. The ballistic conductance is per area of the named plane. x lies along a, y in the plane of a and b, and z at right angles to both.", "tests": "Our tests, as shares of a Hall tensor's largest component (or of 0.5e-10 m³/C, if that is more), for assumed scattering: in the main method, finer meshes and sheets moved about 4,000 metals' tensors at 0 K by a median 0.3%, about one in 100 by over 10%, and the worst by 56%. Our own sum over the triangles stands in for the orbits where the usual sheets failed, where ρλ differs over tenfold between directions, or where the tensors at 0 and 295 K lie very far apart. In PBEsol, VASP with BoltzTraP2 repeated 131 cells of up to 8 atoms within a median 2.5% for equal paths and 5% for equal times, though a tenth were over about 20% off, and the worst 73%. The finer settings moved the mean transverse magnetoresistance at 100 T nm by a median 0.3% of itself and up to 20%, where it's over 0.001%. HSE06's k-mesh is twice as coarse as the others', and neither it nor the phonons' meshes were tested.", "lab_check": "Our Hall coefficients missed their lab check, which was fixed beforehand for equal paths. In 15 nonmagnetic compounds at room temperature, two of them silicides and none an aluminide, the main method's differed from the measured ones by a median 59%, with one sign wrong, and 5 of 14 elements' signs were wrong too. For equal times the compounds' differed by 57%, with no sign wrong. With the phonons' own scattering they differed by 39%, with no sign wrong, in the 14 that gave a value. Most of the measurements are of films or were read off figures, and three doubtful ones were left out. Other studies of three of our worst misses, which we looked for only afterwards, differ from those used by up to tenfold and lie nearer to ours, so these figures may overstate our errors up to twofold.", "with_the_phonons'_scattering": "Its phonons weren't calculated, so its stability is unchecked too.", "Hall_coefficient_at_295_K_for_assumed_scattering_1e-10_m3_C": {"r²SCAN": {"equal_mean_free_paths": {"field along a": -80.7, "field along c": -67.5, "mean": -76.3}, "equal_relaxation_times": {"field along a": -38.2, "field along c": -88.5, "mean": -55.0}}, "PBEsol": {"equal_mean_free_paths": {"field along a": -46.3, "field along c": -24.3, "mean": -38.9}, "equal_relaxation_times": {"field along a": -36.1, "field along c": -38.6, "mean": -36.9}}, "LAK": {"equal_mean_free_paths": {"field along a": -94.0, "field along c": -72.8, "mean": -87.0}, "equal_relaxation_times": {"field along a": -38.0, "field along c": -112.0, "mean": -62.5}}, "HSE06": {"equal_mean_free_paths": {"field along a": -90.7, "field along c": -72.3, "mean": -84.6}, "equal_relaxation_times": {"field along a": -43.3, "field along c": -101.0, "mean": -62.5}}, "r²SCAN with spin–orbit coupling": {"equal_mean_free_paths": {"field along a": -61.7, "field along c": -57.3, "mean": -60.2}, "equal_relaxation_times": {"field along a": -34.5, "field along c": -71.8, "mean": -46.9}}}, "its_mean_for_equal_paths": {"sign": "All 5 methods with a value have it negative, though they share that assumption.", "range_across_methods_1e-10_m3_C": 48.1, "as_percent_of_their_mean_size": 69.0}, "from_that_mean": {"r²SCAN": {"sign": "as of electrons", "Hall_density_1e22_per_cm3": 0.0818, "Hall_density_per_atom": 0.025, "Hall_mobility_for_each_nm_of_path_cm2_V_s": 8.71}, "PBEsol": {"sign": "as of electrons", "Hall_density_1e22_per_cm3": 0.16, "Hall_density_per_atom": 0.0489, "Hall_mobility_for_each_nm_of_path_cm2_V_s": 7.35}, "LAK": {"sign": "as of electrons", "Hall_density_1e22_per_cm3": 0.0718, "Hall_density_per_atom": 0.0219, "Hall_mobility_for_each_nm_of_path_cm2_V_s": 8.07}, "HSE06": {"sign": "as of electrons", "Hall_density_1e22_per_cm3": 0.0738, "Hall_density_per_atom": 0.0225, "Hall_mobility_for_each_nm_of_path_cm2_V_s": 9.03}, "r²SCAN with spin–orbit coupling": {"sign": "as of electrons", "Hall_density_1e22_per_cm3": 0.104, "Hall_density_per_atom": 0.0316, "Hall_mobility_for_each_nm_of_path_cm2_V_s": 7.31}}, "by_band_in_r²SCAN_for_equal_paths": {"about": "The bands near the Fermi level, upwards in energy, but for those with next to no part. Two that a screw axis sticks together on a face of the zone count as one.", "bands": [{"percent_of_the_conductivity": 34.8, "part_of_the_mean_Hall_coefficient_1e-10_m3_C": 24.8}, {"percent_of_the_conductivity": 65.2, "part_of_the_mean_Hall_coefficient_1e-10_m3_C": -101.0}]}, "magnetoresistance": {"about": "The rise of the resistivity in a field, in % and to no finer than 0.001, for equal paths. It depends only on the field times the path. A mean is over fields and currents along x, y and z. These values have no lab check.", "transverse_mean": {"r²SCAN": {"100 T nm": 6.4, "1000 T nm": 170.0}, "PBEsol": {"100 T nm": 4.5, "1000 T nm": 140.0}, "LAK": {"100 T nm": 6.7, "1000 T nm": 170.0}, "HSE06": {"100 T nm": 6.8, "1000 T nm": 180.0}, "r²SCAN with spin–orbit coupling": {"100 T nm": 4.5, "1000 T nm": 150.0}}, "longitudinal_mean": {"r²SCAN": {"100 T nm": 1.9, "1000 T nm": 22.0}, "PBEsol": {"100 T nm": 1.7, "1000 T nm": 22.0}, "LAK": {"100 T nm": 1.9, "1000 T nm": 21.0}, "HSE06": {"100 T nm": 2.1, "1000 T nm": 23.0}, "r²SCAN with spin–orbit coupling": {"100 T nm": 1.3, "1000 T nm": 18.0}}, "in_r²SCAN_at_100_T_nm": {"field along x": {"current along x": 2.4, "current along y": 6.8, "current along z": 4.9}, "field along y": {"current along x": 6.7, "current along y": 2.6, "current along z": 4.9}, "field along z": {"current along x": 7.6, "current along y": 7.6, "current along z": 0.79}}}, "Fermi_surface": {"r²SCAN": {"rho_lambda_1e-16_ohm_m2": {"along a": 82.7, "along c": 99.4, "mean": 87.6}, "mean_speed_1e5_m_s": 5.87, "ballistic_conductance_1e15_S_m2": {"(0001)": 0.0776, "(10-10)": 0.0888, "(11-20)": 0.0884, "(10-11)": 0.0866}}, "PBEsol": {"rho_lambda_1e-16_ohm_m2": {"along a": 50.9, "along c": 57.8, "mean": 53.0}, "mean_speed_1e5_m_s": 5.6, "ballistic_conductance_1e15_S_m2": {"(0001)": 0.129, "(10-10)": 0.144, "(11-20)": 0.145, "(10-11)": 0.143}}, "LAK": {"rho_lambda_1e-16_ohm_m2": {"along a": 98.6, "along c": 132.0, "mean": 108.0}, "mean_speed_1e5_m_s": 6.05, "ballistic_conductance_1e15_S_m2": {"(0001)": 0.0605, "(10-10)": 0.0736, "(11-20)": 0.0733, "(10-11)": 0.0709}}, "HSE06": {"rho_lambda_1e-16_ohm_m2": {"along a": 87.7, "along c": 109.0, "mean": 93.7}, "mean_speed_1e5_m_s": 6.32, "ballistic_conductance_1e15_S_m2": {"(0001)": 0.0715, "(10-10)": 0.0834, "(11-20)": 0.0831, "(10-11)": 0.0811}}, "r²SCAN with spin–orbit coupling": {"rho_lambda_1e-16_ohm_m2": {"along a": 75.9, "along c": 99.3, "mean": 82.4}, "mean_speed_1e5_m_s": 4.76, "ballistic_conductance_1e15_S_m2": {"(0001)": 0.0766, "(10-10)": 0.0945, "(11-20)": 0.0957, "(10-11)": 0.0927}}}, "at_0_K": {"Hall_coefficient_1e-10_m3_C": {"r²SCAN": {"equal_mean_free_paths": {"field along a": -88.3, "field along c": -129.0, "mean": -102.0}, "equal_relaxation_times": {"field along a": -42.1, "field along c": -113.0, "mean": -65.9}}, "PBEsol": {"equal_mean_free_paths": {"field along a": -48.1, "field along c": -23.3, "mean": -39.8}, "equal_relaxation_times": {"field along a": -40.9, "field along c": -39.7, "mean": -40.5}}, "LAK": {"equal_mean_free_paths": {"field along a": -122.0, "field along c": -86.4, "mean": -110.0}, "equal_relaxation_times": {"field along a": -40.1, "field along c": -128.0, "mean": -69.5}}, "HSE06": {"equal_mean_free_paths": {"field along a": -105.0, "field along c": -158.0, "mean": -122.0}, "equal_relaxation_times": {"field along a": -49.3, "field along c": -138.0, "mean": -79.0}}, "r²SCAN with spin–orbit coupling": {"equal_mean_free_paths": {"field along a": -84.1, "field along c": -75.3, "mean": -81.2}, "equal_relaxation_times": {"field along a": -41.9, "field along c": -79.5, "mean": -54.4}}}, "largest_change_of_a_component_with_finer_meshes_and_sheets_in_r²SCAN": {"equal_mean_free_paths": {"1e-10_m3_C": 0.44, "percent_of_the_largest_component": 0.3}, "equal_relaxation_times": {"1e-10_m3_C": 0.2, "percent_of_the_largest_component": 0.2}}}, "copper_calculated_likewise": {"Hall_coefficient_at_295_K_1e-10_m3_C": {"with_the_phonons'_scattering": {"r²SCAN": -0.399, "PBEsol": -0.389, "RPBE": -0.477}, "equal_mean_free_paths": {"r²SCAN": -0.357, "PBEsol": -0.358, "LAK": -0.35, "HSE06": -0.375}, "equal_relaxation_times": {"r²SCAN": -0.452, "PBEsol": -0.453, "LAK": -0.444, "HSE06": -0.472}}, "transverse_magnetoresistance_at_100_T_nm_percent": {"r²SCAN": 0.027, "PBEsol": 0.027, "LAK": 0.027, "HSE06": 0.028}}, "structure_in_r²SCAN": {"conventional_cell": {"lengths_A": [5.051, 5.051, 8.2901], "angles_deg": [90.0, 90.0, 120.0]}, "primitive_vectors_A": [[5.051, 0.0, 0.0], [-2.5255, 4.3743, 0.0], [0.0, 0.0, 8.2901]], "fractional_sites": [["Sr", 0.0, 0.0, 0.0001], ["Sr", 0.0, 0.0, 0.5001], ["Hg", 0.3333, 0.6667, 0.1931], ["Hg", 0.6667, 0.3333, 0.6931], ["Pb", 0.3333, 0.6667, 0.7865], ["Pb", 0.6667, 0.3333, 0.2865]]}, "run_times": ["r²SCAN relaxation of the crystal, with a search for lower electronic states, in our DFT code (6 atoms): 208 s on 32 vCPUs (Intel Xeon).", "r²SCAN Fermi sheets at 295 K, with their orbits in a magnetic field, in our DFT code (6 atoms): 110 s on 16 vCPUs (AMD EPYC).", "r²SCAN Fermi sheets at 0 K, with their orbits in a magnetic field, in our DFT code, 2 runs (6 atoms): 29 to 54 s each on 16 vCPUs (AMD EPYC 9755, Intel Xeon).", "PBEsol Fermi sheets at 295 K, with their orbits in a magnetic field, in our DFT code (6 atoms): 111 s on 16 vCPUs (AMD EPYC).", "PBEsol Fermi sheets at 0 K, with their orbits in a magnetic field, in our DFT code (6 atoms): 45 s on 16 vCPUs (AMD EPYC 9755).", "LAK Fermi sheets at 295 K, with their orbits in a magnetic field, in our DFT code (6 atoms): 214 s on 16 vCPUs (Intel Xeon).", "LAK Fermi sheets at 0 K, with their orbits in a magnetic field, in our DFT code (6 atoms): 62 s on 16 vCPUs (Intel Xeon).", "HSE06 Fermi sheets at 295 K, with their orbits in a magnetic field, in our DFT code (6 atoms): 119 s on 16 vCPUs (AMD EPYC).", "HSE06 Fermi sheets at 0 K, with their orbits in a magnetic field, in our DFT code (6 atoms): 61 s on 16 vCPUs (AMD EPYC).", "r²SCAN with spin–orbit coupling Fermi sheets at 295 K, with their orbits in a magnetic field, in our DFT code (6 atoms): 222 s on 16 vCPUs (Intel Xeon).", "r²SCAN with spin–orbit coupling Fermi sheets at 0 K, with their orbits in a magnetic field, in our DFT code (6 atoms): 143 s on 16 vCPUs (Intel Xeon)."]}